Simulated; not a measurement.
{"formula": "CsK2BiCl6", "space_group": "C2/c", "property": "band gap", "method": {"name": "HSE06, without phonons or spin–orbit coupling, but for the values that name the coupling", "program": "dft", "known_error": "In our tests on 56 compounds of Tl, Pb or Bi, HSE06 without spin–orbit coupling missed the measured gap by 0.5 eV on average, and was usually too wide."}, "notes": ["The change that spin–orbit coupling makes to the gap is from HSE06 made self-consistent with it.", "HSE06's band edges weren't searched for again with the coupling, so its gap with that may really be narrower.", "In our tests on 16 gaps under 4 eV, HSE06 with the coupling was 0.2 eV narrower than measured on average, and it can be 1 eV narrower in an ionic crystal.", "Coordinates of k are in the reciprocal axes of the conventional cell."], "caution": "The crystal's structure or ground state is in some doubt; see the notes after the results.", "values": {"band_gap_eV": 4.8, "gap_type": "direct", "valence_top_at": "zone-boundary point k = (1, 0, 0)", "conduction_bottom_at": "zone-boundary point k = (1, 0, 0)", "least_direct_gap_eV": 4.8, "band_gap_with_spin_orbit_eV": 3.7, "gap_type_with_spin_orbit": "indirect", "least_direct_gap_with_spin_orbit_eV": 3.73}, "structure": {"cell": {"a": 25.567, "b": 7.695, "c": 12.699, "beta": 99.02}, "sites": [["Cs", "8f", 0.0513, 0.2298, 0.9293], ["K", "8f", 0.1584, 0.1863, 0.6418], ["K", "8f", 0.1609, 0.3203, 0.2988], ["Bi", "4c", 0.25, 0.25, 0], ["Bi", "4e", 0, 0.2829, 0.25], ["Cl", "8f", 0.0596, 0.2631, 0.443], ["Cl", "8f", 0.066, 0.0414, 0.186], ["Cl", "8f", 0.065, 0.4619, 0.6971], ["Cl", "8f", 0.1738, 0.0173, 0.9264], ["Cl", "8f", 0.1707, 0.4687, 0.0261], ["Cl", "8f", 0.2496, 0.3885, 0.8004]], "relaxed_in": "r²SCAN+rVV10", "starting_structure": "a measured one from the Crystallography Open Database"}, "ground_state": {"method": "r²SCAN+rVV10", "program": "dft", "energy_above_hull_meV_per_atom": 0, "band_gap_eV": 4.26, "band_gap_with_spin_orbit_eV": 3.17, "magnetic_order": "none"}, "notes_on_the_results": {"notes": ["The valence bands are as high at a point near k = (1, 0.23, 0), to within 0.01 eV.", "The remaining notes are on the crystal's structure and ground state.", "The ground state's band edges weren't searched for again with spin–orbit coupling, so its gap with that may be too wide."]}, "run_times": {"this_property": ["HSE06 single point with band energies, 2 runs (40 atoms, 6 k-points): 47 s (bands at 5 k-points) and 69 s (bands at 2 k-points) on 32 vCPUs (AMD EPYC).", "HSE06+SOC single point with band energies (40 atoms, 6 k-points, bands at 2 k-points): 4.8 min on 32 vCPUs (AMD EPYC).", "Together these used 3.6 vCPU-hours."]}}